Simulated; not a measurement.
{"formula": "Cs3Bi2Br9", "space_group": "P-3m1", "property": "lattice thermal conductivity", "of": {"temperature_K": 300}, "method": {"name": "harmonic phonons by finite displacements in r²SCAN+rVV10", "program": "Our DFT code for the forces and phonopy 4.13 for the interpolation, with our own scripts for the force constants and sums", "known_error": "In our tests of r²SCAN, 11 of 136 crystals with a measured structure had an imaginary mode, and in 7 crystals whose lowest mode was at 20i to 73i cm⁻¹, VASP's lay within 9 cm⁻¹ of it."}, "notes": ["The vibrations are calculated without spin–orbit coupling, which can shift them with such heavy atoms.", "The remaining notes are on the crystal's structure and ground state.", "Without spin–orbit coupling, the gap in r²SCAN+rVV10 of a compound of Pb, Bi or Po can be far wider than the real one, as it is in PbTe and Bi₂Te₃.", "With spin–orbit coupling a gap in r²SCAN+rVV10 is usually too narrow, so it needn't be nearer the real one than the gap without."], "caution": "Some of these results are doubtful; see the notes after them.", "structure": {"cell": {"a": 7.896, "c": 9.798}, "sites": [["Cs", "1a", 0, 0, 0], ["Cs", "2d", "1/3", "2/3", 0.336], ["Bi", "2d", "1/3", "2/3", 0.8068], ["Br", "3e", 0.5, 0, 0], ["Br", "6i", 0.1638, 0.8362, 0.6593]], "relaxed_in": "r²SCAN+rVV10", "starting_structure": "a measured one from the Crystallography Open Database"}, "values": {"conductivity_W_per_m_K": null}, "ground_state": {"method": "r²SCAN+rVV10", "program": "our DFT code", "energy_above_hull_meV_per_atom": 0, "magnetic_order": "none"}, "notes_on_the_results": {"notes": ["No conductivity was calculated, since the Boltzmann equation needs every phonon to be real.", "There are imaginary modes at 1 of the 4 wavevectors that were calculated. The lowest calculated mode is 11i cm⁻¹ at A. It has 98% of its kinetic energy on Br. Br moves furthest. So the crystal would probably distort at 0 K, unless zero-point motion prevents it. Heat can make such a structure stable, which harmonic phonons can't show."]}, "run_times": {"this_property": ["Our DFT code, r²SCAN+rVV10 single point (14 atoms, 48 k-points): 23 s on 4 vCPUs (AMD EPYC).", "Our DFT code, r²SCAN+rVV10 single point, 47 runs: from 9 s (14 atoms, 48 k-points) to 30 s (28 atoms, 24 k-points) on 16 vCPUs (AMD EPYC), summing to 15 min.", "Our DFT code, r²SCAN DFPT permittivity and Born charges with their ground state (14 atoms, 36 k-points, further k-points of its own for the field's response): 15 s on 16 vCPUs (AMD EPYC).", "phonopy, phonon spectrum and thermal properties from given force constants (14 atoms): 4 s on 4 vCPUs (AMD EPYC).", "phonopy, phonon density of states from given force constants (14 atoms): 2 s on 4 vCPUs (AMD EPYC).", "Together these used 4.2 vCPU-hours."]}}